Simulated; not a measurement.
{"formula": "Sr10Mg5WMo4O30", "space_group": "P-1", "property": "refractive index and optical absorption", "method": {"name": "r²SCAN by independent particles, moved to HSE06's gap, without excitons, local fields, phonons or spin–orbit coupling", "program": "dft", "known_error": "In our tests on 54 crystals with direct gaps over 1.2 eV, it missed the refractive index measured below the gap by 3% on average, while Abbe numbers were about a quarter too high, and absorption near the edge was often only half the measured."}, "notes": ["If p, d or f levels of W form a band edge, spin–orbit coupling mixes them, which can brighten a weak or forbidden transition, though not one that parity forbids.", "The onsets share the error of HSE06's gap. In our tests on 25 oxides of early transition metals to which it gave 2 to 4 eV, HSE06 missed the measured gap, mostly an edge of absorption, by 0.4 eV on average, and was usually too wide.", "Coordinates of k are in the reciprocal axes of the conventional cell.", "The remaining notes are on the crystal's structure and ground state.", "The gap in r²SCAN is typically 20 to 30% too narrow, by our tests."], "structure": {"cell": {"a": 5.561, "b": 5.596, "c": 23.002, "alpha": 89.49, "beta": 83.06, "gamma": 60.21}, "sites": [["Sr", "2i", 0.1001, 0.95, 0.8501], ["Sr", "2i", 0.1004, 0.4498, 0.3493], ["Sr", "2i", 0.3001, 0.35, 0.05], ["Sr", "2i", 0.2995, 0.8501, 0.5506], ["Sr", "2i", 0.5001, 0.7499, 0.2499], ["Mg", "1a", 0, 0, 0], ["Mg", "2i", 0.2, 0.4, 0.1998], ["Mg", "2i", 0.4004, 0.7999, 0.4002], ["W", "1g", 0, 0.5, 0.5], ["Mo", "2i", 0.1999, 0.9001, 0.7001], ["Mo", "2i", 0.4, 0.3, 0.9001], ["O", "2i", -0.0081, 0.7624, 0.2517], ["O", "2i", 0.0351, 0.2226, 0.2585], ["O", "2i", 0.0617, 0.9339, 0.3549], ["O", "2i", 0.139, 0.4662, 0.845], ["O", "2i", 0.1646, 0.1776, 0.9413], ["O", "2i", 0.2084, 0.6374, 0.9482], ["O", "2i", 0.1935, 0.1623, 0.4517], ["O", "2i", 0.2359, 0.6234, 0.4591], ["O", "2i", 0.2596, 0.3344, 0.5556], ["O", "2i", 0.3389, 0.8663, 0.0449], ["O", "2i", 0.3646, 0.5776, 0.1411], ["O", "2i", 0.4084, 0.0374, 0.1481], ["O", "2i", 0.3918, 0.5629, 0.6519], ["O", "2i", 0.4347, 0.0231, 0.659], ["O", "2i", 0.4613, 0.7339, 0.7552]], "relaxed_in": "r²SCAN", "starting_structure": "a calculated one from the Materials Project"}, "values": {"refractive_index_at_long_wavelengths": 2.14, "electronic_permittivity": 4.56, "refractive_index_at_589_nm": 2.22, "birefringence_at_long_wavelengths": 0.005, "birefringence_at_589_nm": 0.004, "abbe_number": 17, "onset_of_direct_absorption_at_1_per_μm_eV": 3.84, "onset_above_band_gap_eV": 0.25, "onset_of_direct_absorption_at_10_per_μm_eV": 4.2, "direct_absorption_at_589_nm_per_μm": 0, "efficiency_of_an_ideal_solar_cell_0.5_μm_thick_by_direct_absorption_percent": 0.3}, "ground_state": {"method": "r²SCAN", "program": "dft", "energy_above_hull_meV_per_atom": 0, "magnetic_order": "none"}, "notes_on_the_results": {"notes": ["Every transition is moved up by 0.98 eV, which makes the least direct gap 3.61 eV, as in HSE06. That is also its band gap, to within 0.02 eV. The calculated cell is nearly 5 copies of a smaller one, whose bands it folds together, so the least direct gap here may be an indirect gap of that smaller cell.", "The transition across r²SCAN's least direct gap, at the zone-boundary point k = (0.5, 0, 0) in this cell's folded zone, is forbidden or nearly so: its Kane energy 2|p|²/m is under 0.01 eV. The first transition at that point whose mean Kane energy is 1 eV or more lies 0.73 eV higher.", "The polarisations' onsets lie close together: their spread, from where one reaches 1 per μm to where all do, is 0.01 eV.", "Up to 11 eV, the mean ε₂, smoothed by 0.1 eV, has peaks of 7.2 at 4.7 eV and 6.2 at 9.8 eV."]}, "run_times": {"this_property": ["HSE06 single point with band energies (50 atoms, 16 k-points, bands at 7 k-points): 48 s on 32 vCPUs (AMD EPYC).", "r²SCAN single point with independent-particle optics (50 atoms, 30 k-points, 412 bands, k·p interpolation between the k-points): 71 s on 16 vCPUs (AMD EPYC).", "r²SCAN single point with independent-particle optics (50 atoms, 30 k-points, 1 k-point for the optics, 150 empty bands): 57 s on 16 vCPUs (AMD EPYC).", "Together these used 60 vCPU-minutes."]}}